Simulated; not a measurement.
{"formula": "CaFeBN", "space_group": "P4/nmm", "property": "Bader charges", "method": {"name": "r²SCAN, with Bader's analysis of the density", "program": "our DFT code", "known_error": "In our tests on over 100 crystals, our DFT code's and VASP's mean charges of an element differed by 0.01 e in the median, and by about 0.3 e at most, in perchlorates, where our DFT code's match a calculation with all the electrons."}, "notes": ["A Bader charge is not an oxidation state: in a salt it's usually smaller, and in an alloy it also counts how the atoms share the space.", "Our own script averages the atoms' charges, and gives any maximum of the density on a bond between two like atoms of a non-metal or metalloid to those atoms.", "Electrons between the atoms, as in an electride, count as an atom's unless the density has a maximum there.", "The remaining notes are on the crystal's structure and ground state.", "r²SCAN can give a metal moments that are too large, or that the real one lacks, and can choose the wrong order."], "caution": "The crystal's structure or ground state is in some doubt; see the notes after the results.", "structure": {"origin_choice": 2, "cell": {"a": 3.475, "c": 8.02}, "sites": [["Ca", "2c", 0.25, 0.25, 0.346], ["Fe", "2a", 0.75, 0.25, 0], ["B", "2c", 0.25, 0.25, 0.8222], ["N", "2c", 0.25, 0.25, 0.6519]], "relaxed_in": "r²SCAN", "starting_structure": "a calculated one from the Alexandria database"}, "values": {"mean_charges_e": {"Ca": 1.47, "Fe": 0.14, "B": 0.49, "N": -2.1}, "mean_basin_volumes_Å3": {"Ca": 11.5, "Fe": 13.0, "B": 7.7, "N": 16.3}}, "ground_state": {"method": "r²SCAN", "program": "our DFT code", "energy_above_hull_meV_per_atom": 95, "magnetic_order": "ferromagnetic"}, "notes_on_the_results": {"notes": ["The remaining notes are on the crystal's structure and ground state.", "Without a U, r²SCAN may turn an insulating nitride with moments into a metal: in our tests HSE06 opened a gap of over 0.3 eV in 12 of 40 such metals."]}, "run_times": {"this_property": ["Our DFT code, r²SCAN single point with Bader charges (8 atoms, 1,024 k-points, spin-polarised): 72 s on 4 vCPUs (Intel Xeon)."]}}